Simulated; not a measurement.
{"formula": "Ca4IrO6", "space_group": "R-3c", "property": "magnetic ordering temperature, exchange couplings and magnons", "method": {"name": "r²SCAN linear response, with a classical Monte Carlo", "program": "The DFT code and UppASD 6.0.2"}, "notes": ["These values belong to the calculated collinear order, which may well not be the real one, and another order would have others.", "The spins are turned slightly, with all the electrons free to relax, and the energy is mapped on E = −Σ J e·e over pairs of unit vectors, so a positive J favours parallel spins.", "The Curie–Weiss temperature is much rougher than an ordering temperature, and can have the wrong sign where couplings compete.", "A coupling's neighbours are the number of such pairs that an atom of its first site has, on average.", "The values leave out spin–orbit coupling.", "The remaining notes are on the crystal's structure and ground state.", "Without a U, r²SCAN can turn an insulating oxide or halide with moments into a metal.", "The magnetic orders were compared without spin–orbit coupling, which is strong on Ir, and can change which is lowest.", "r²SCAN can give a metal moments that are too large, or that the real one lacks, and can choose the wrong order."], "caution": "Some of these results are doubtful; see the notes after them.", "values": {"curie_temperature_K": 41, "mean_field_temperature_K": 53, "curie_weiss_temperature_K": 53, "model_keeps_the_order": true, "magnon_bandwidth_meV": 48, "spin_wave_stiffness_meV_Å2": 143, "exchange_stiffness_pJ_per_m": 0.41, "mean_spins_with_what_they_induce_μB": {"Ir": 1.0}, "chief_couplings": [{"pair": "Ir–Ir", "distance_Å": 5.57, "neighbours": 2, "J_meV": 0.55}, {"pair": "Ir–Ir", "distance_Å": 5.7, "neighbours": 4, "J_meV": 2.25}, {"pair": "Ir–Ir", "distance_Å": 5.7, "neighbours": 2, "J_meV": 0.55}, {"pair": "Ir–Ir", "distance_Å": 6.54, "neighbours": 2, "J_meV": 0.92}, {"pair": "Ir–Ir", "distance_Å": 6.54, "neighbours": 2, "J_meV": 0.61}, {"pair": "Ir–Ir", "distance_Å": 6.54, "neighbours": 2, "J_meV": -0.04}, {"pair": "Ir–Ir", "distance_Å": 9.33, "neighbours": 2, "J_meV": -0.18}, {"pair": "Ir–Ir", "distance_Å": 9.33, "neighbours": 4, "J_meV": -0.03}]}, "structure": {"cell": {"a": 9.328, "c": 11.144}, "sites": [["Ca", "6a", 0, 0, 0.25], ["Ca", "18e", 0.3615, 0, 0.25], ["Ir", "6b", 0, 0, 0], ["O", "36f", 0.0321, 0.1918, 0.3959]], "relaxed_in": "r²SCAN", "starting_structure": "a measured one from the Crystallography Open Database"}, "measured": ["The measured magnetic order is antiferromagnetic, with k = (1/2, 1/2, 0), at 4 K, by neutron diffraction, on a powder (Calder et al., arXiv:1309.5411, 2013).", "The measured Néel temperature is 12 K, from the heat capacity's peak, on a single crystal (Cao et al., arXiv:cond-mat/0612642, 2006).", "Another published value of the Néel temperature is 13.8 K, by muon spin rotation, on a polycrystal (Franke et al., arXiv:1103.1036, 2011).", "A real order can be non-collinear, or repeat over a longer distance than any of the few arrangements that are calculated."], "ground_state": {"method": "r²SCAN", "program": "dft", "energy_above_hull_meV_per_atom": 30, "magnetic_order": "ferromagnetic", "kind_of_order_is_decided_in_this_method": false}, "notes_on_the_results": {"notes": ["An oxide or a halide without a gap is often a false metal, whose couplings can be far from the real crystal's.", "In this calculation it has a gap of only 0.05 eV. That is judged on a k-mesh, between whose points so narrow a gap may close.", "All of one atom's couplings add up to: Ir +13.8 meV. The model fades them out between 7 and 14 Å, and each sum is of the faded ones, though the chief couplings are given whole. Pairs that the crystal's symmetry relates have different couplings in this order, which no Heisenberg model on a rigid lattice would give. One cause may be that the order strains the cell, so that the pairs' lengths differ from those listed by up to 0.09 Å. The couplings are therefore averaged for all but the magnons, and then add up to: Ir +13.8 meV.", "In the model this order is stable against every small turn, so no spiral, canting or other order lies lower.", "The magnons are from linear spin-wave theory without anisotropy. Their stiffness is the geometric mean of three principal values that run from 110 to 230 meV Å².", "The response is on a k-mesh of 360 points, with a smearing of 0.1 eV. The DFT code warned that this smearing is too wide for a gap on that mesh, so the couplings may be far from those at 0 K.", "Moments this small change their size as they turn, which the model leaves out, so the temperatures may be wrong by a factor of two or more.", "The remaining notes are on the crystal's structure and ground state.", "The gap with spin–orbit coupling isn't given, since it didn't pass our checks.", "The magnetic order is undecided, since the lowest states are too close to rank with confidence.", "A distortion to a lower symmetry strains the crystal by up to 1.0% and shifts atoms by up to 0.03 Å, which is averaged out in the structure that is given."]}, "run_times": {"this_property": ["r²SCAN single point (22 atoms, 48 k-points, spin-polarised, light settings): 8 s on 16 vCPUs (AMD EPYC).", "r²SCAN single point with exchange couplings (22 atoms, 360 k-points, spin-polarised): 5.9 min on 16 vCPUs (Intel Xeon).", "UppASD, classical Heisenberg Monte Carlo temperature scan with the model's ground state and spin waves (2 spins and 64 couplings per cell, supercells of some thousands of spins): 83 s on 2 vCPUs (AMD EPYC).", "Together these used 1.7 vCPU-hours."]}}